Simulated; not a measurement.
{"formula": "NaLi3Ge2", "space_group": "Pnma", "property": "surface energy and work function", "of": {"face": "(0 0 1)", "terminations": ["half a plane of Na, with Li at 0.42 Å beneath it as cut", "half a plane of Na, with Ge at 0.43 Å beneath it as cut"]}, "method": {"name": "r²SCAN on a slab", "program": "dft", "known_error": "In our r²SCAN tests, work functions were 0.2 eV too low on average and up to 0.7 (37 faces of 16 crystals), and five elements' mean surface energies within 21% of measurement; compounds' are untested."}, "notes": ["The surface stress is rough: in our test on one face of a metal, it went from 0.8 to 1.9 N/m with the mesh and the thickness.", "The cut leaves half of one plane on each side, and a face that ends in a whole plane can have very different values.", "The cut breaks 21.4 Li–Ge (2.71 to 2.92 Å), 10.7 Na–Li (3.08 to 3.37 Å), 8.0 Na–Ge (3.03 to 3.37 Å), 5.3 Li–Li (2.59 to 2.63 Å) and 1.8 Na–Na (3.48 Å) bonds per nm², besides 1.8 Na–Li (3.60 Å) contacts, for the two new faces together.", "The slab's two sides differ, so its energy and stress are their means, and any pair of numbers is in the order of the terminations.", "The slab is bare and stoichiometric. A learned potential (PET-OMat) chose its cut and starting positions, from which r²SCAN relaxed it, with its middle held. A reconstruction may have been missed, and no other thickness was tried."], "caution": "Some of these results are doubtful; see the notes after them.", "structure": {"cell": {"a": 12.657, "b": 4.435, "c": 7.746}, "sites": [["Na", "4c", 0.0047, 0.25, 0.173], ["Li", "4c", 0.0644, 0.25, 0.5741], ["Li", "4c", 0.252, 0.25, 0.2276], ["Li", "4c", 0.2813, 0.25, 0.5631], ["Ge", "4c", 0.1652, 0.25, 0.8823], ["Ge", "4c", 0.3529, 0.25, 0.904]], "relaxed_in": "r²SCAN", "starting_structure": "a calculated one from the Materials Cloud three-dimensional crystals database, as copied in the data set Massive Atomic Diversity", "slab": {"atoms": 96, "thickness_A": 15.5, "surface_cell": {"a": 8.87, "b": 12.66, "gamma": 90.0}}}, "values": {"mean_surface_energy_J_per_m2": 0.73, "work_function_eV": [2.7, 3.45], "mean_tensile_surface_stress_averaged_over_directions_N_per_m": 0.2, "outer_atoms_move_out_from_slab_middle_A": [{"Na": -0.01}, {"Na": 0.06}]}, "ground_state": {"method": "r²SCAN", "program": "dft", "energy_above_hull_meV_per_atom": 0, "magnetic_order": "none"}, "notes_on_the_results": {"notes": ["Relaxing forms new Li–Li bonds of 2.62 Å in place of severed ones.", "It moves Li atoms by up to 3.0 Å, so the values are of a face that has rearranged, and may no longer end as it was cut.", "Another cut of this face gives 0.7 J/m², as the mean of its two sides."]}, "run_times": {"this_property": ["The learned potential PET-OMat, first guess at the structure, which DFT may not use (24 atoms): 7 s on 4 vCPUs (Intel Xeon).", "The learned potential PET-OMat, screening and relaxations of candidate slabs, 4 runs: from 87 s (at most 112 atoms, 1 face) to 8.9 min (at most 112 atoms, 12 faces) on 16 vCPUs, summing to 16 min.", "r²SCAN relaxation in a fixed cell, 4 runs (cell with vacuum): from 16 s (24 atoms, 45 k-points, 4 steps) to 4.3 min (96 atoms, 15 k-points, 9 steps) on 16 vCPUs (AMD EPYC), summing to 6.2 min.", "r²SCAN single point, 8 runs: from 20 s (24 atoms, 91 k-points, cell with vacuum) to 3.4 min (96 atoms, 35 k-points, cell with vacuum) on 16 vCPUs (AMD EPYC), summing to 8.7 min.", "Together these used 8.3 vCPU-hours.", "These runs were for 4 cuts of its faces together."]}}